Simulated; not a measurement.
{"step": "Co(CO)4* → Co(CO)3* + CO*", "covered_by": "I*, 6 in the cell, or 5.4 a nm²", "face": "CoSi₂(111)", "about": "Part of a network of reactions for the thermal atomic layer deposition of CoSi2 on itself. The slab was cut from the crystal at rev-vdW-DF2's lattice (a = 5.349 Å), and is 10.7 Å thick, with its lowest 50% of atoms held and Si outermost. In rev-vdW-DF2 it had the lowest surface energy of 18 endings of 9 low-index faces that aren't polar, each in its smallest cell, at chemical potentials midway between those of the film's equilibria with its two neighbouring solids. In rev-vdW-DF2's tests of this slab with Cl, CO and an adatom, a finer k-mesh than the energies' moved an energy of adsorption by up to 0.02 eV (1.6%), a wider cell (where the site was the same) by 0.01 eV (1.2%), and more held layers by 0.09 eV (7.5%), where the percentages are of those energies' mean size.", "method": "Plane-wave PAW DFT in our DFT code. rev-vdW-DF2 made the structures and vibrations, from starts that learned potentials proposed, and r²SCAN+rVV10, optB88-vdW and RPBE are single points on those structures. optB88-vdW is close kin to rev-vdW-DF2, so their agreement shows little. RPBE has no dispersion, so it binds large fragments too weakly, to the slab and to each other. A star marks what is adsorbed. Energies are electronic, with no zero-point energy unless they say so. PET-MAD ran with D3 dispersion. The slab is Co36Si72, with its lowest 54 atoms held, in a cell of 1.12 nm² by 27.5 Å, with a dipole correction. Its k-mesh is 2×2 shifted for structures and 3×3 shifted for energies, which are extrapolated from a Gaussian smearing of 0.2 eV. Each energy had a search for lower electronic states. rev-vdW-DF2's also tested for a magnet, and the other methods have spin only where it found one. In a bond or a structure the slab's atoms are marked (s) and the layer's (l), and z is from the slab's highest atom under the layer alone. Atoms count as bonded within 1.22 times the sum of their covalent radii plus 0.1 Å, and hollows of different stacking aren't told apart. Wavenumbers are with the slab held still, so by the reduced mass the stretch of a bond to one of its atoms is too low, by up to about half where that atom is much the lighter. The layer is held still too, so the stretch of a heavy atom's bond to one of its light atoms can be several times too low. The layer's copies are spectators, and whatever the equation names is added to them. Every structure has that same count, which stay whole on the slab but are arranged anew, and its energy is taken against the layer alone, as its own search arranged it, which needn't be the lowest way. What is added can squeeze the spectators into the rest of a small cell, which can cost more than on a wide face at this coverage. Only a metal atom that is added, bare or in a complex, may bond to spectators, and not if one of its ligands is their like. Any other bond to one counts as another species, and so as another step. Whether such a layer would form, or last at a process's temperature, isn't tested here. Each reactant and product is at its lowest found, in a cell of its own with the whole layer. But Co(CO)4* was sought by landing the free molecule, so a lower form may lie behind a barrier. A path may pass through such a form, and the values still count from the given one.", "the_layer_alone_in_rev-vdW-DF2": {"copies_by_their_bonds": {"I to 1 Co and 1 Si": 6}}, "search": "The learned potential PET-MAD began 18 scans and 40 guesses with the bonds half made, tried tops in 64 further arrangements of the spectators, and refined the lowest. DFT tried 2 of its lowest paths, and a lower one may exist. Moves between sites, of the spectators too, are taken to be faster than the step.", "known_errors": ["Against 15 barriers of small molecules on Ru, Rh, Ir and NiAl, derived from measurements (three are those of functionals that match molecular beams, one of them RPBE), the mean absolute error was 0.41 eV (46% of the mean size) in rev-vdW-DF2, 0.50 (55%) in r²SCAN+rVV10, 0.35 (39%) in optB88-vdW and 0.16 (18%) in RPBE. On average rev-vdW-DF2 put the 7 from the gas 0.56 eV (77%) too low, the 5 splittings on the surface 0.29 eV (31%) too low and the 3 recombinations 0.28 eV (22%) too high. In rev-vdW-DF2, 29 differences between them of over 0.2 eV (0.87 on average) were 58% off, and 86% had the right sign. So rev-vdW-DF2 missed our pass mark (0.2 eV and 25%, with differences under 50% off and 85% right in sign). RPBE met it. Trends between faces are barely tested. No measured case had a halogen, a precursor or a large ligand, or was on Mo or a silicide.", "In all 26 whole reactions that were checked against tabulated enthalpies (of metal halides, carbonyls and RuO₄), all four methods put the way from the gaseous precursor to the film too far uphill, by a mean 1.6 to 1.9 eV a molecule (47% to 57% of the mean size). Their spread doesn't show this error, and how it's shared among the steps is unknown.", "That check is of clean faces. Among spectators only two values were checked, water's binding among O on Ru and CO's barrier to burning among O on Rh (with 0.44 of a layer, against the measured 0.5), and the mean absolute error was 0.18 eV (20% of the mean size) in rev-vdW-DF2, 0.33 (37%) in r²SCAN+rVV10, 0.18 (21%) in optB88-vdW and 0.27 (30%) in RPBE. These are too few for a pass.", "A lower arrangement may exist. A fragment that is no step's reactant has seldom had such a start.", "Of 161 random states and tops on covered faces, a search twice as long from another seed found one lower by over 0.1 eV for 29 (18%), by 1.12 eV at most, and only a higher one for 25. It found one for 1 of the 2 that had none.", "In 14 random cases with no spin in the narrower cells, VASP's r²SCAN+rVV10 gave the saddles' heights over their two ends within 0.008 eV of this program's on average (1.0% of their mean size), and 0.04 eV at worst."], "outcome": "The top is a saddle that was converged on DFT's forces, with a negative curvature along its mode. DFT relaxations from its two sides gave the structures before and after it. Those could stop at 0.05 eV/Å, so either may be a shelf and no true minimum.", "top_above_the_reactants_eV": {"covered": {"rev-vdW-DF2": 0.42, "r²SCAN+rVV10": 0.33, "optB88-vdW": 0.55, "RPBE": 0.63, "range": "0.30 eV, 62% of their mean size (0.22 eV without RPBE)"}}, "top_above_the_free_molecule_eV": {"covered": {"rev-vdW-DF2": -0.87, "r²SCAN+rVV10": -1.18, "optB88-vdW": -0.68, "RPBE": 1.51, "range": "2.69 eV, 254% of their mean size (0.50 eV without RPBE)", "signs": "differ, but only by RPBE's"}}, "entrance": "PET-MAD pressed the molecule through the layer onto the slab and lifted it off in several ways, and DFT relaxed only the highest point of the lowest one or two, with the height of its centre held and springs that keep its bonds from stretching far, which can raise it. A point whose layer then moved by over 0.8 Å is passed over, so the easiest way in may be lower. It lay 4.9 Å from the slab, and at -0.32 eV against the free molecule in rev-vdW-DF2. So no clear barrier over the gas was seen, but the potential may hide one further in.", "rates": {"about": "By transition-state theory, at kT/h over the highest in free energy of the top and the two sides, with no tunnelling, diffusion or count of equivalent paths. Where two fragments meet, a constant is per site, and is to be multiplied by both coverages. The adsorbate's atoms vibrate harmonically on a rigid slab, with imaginary modes and those under 50 cm⁻¹ raised to that, which understates the entropy of what is loosely bound. They leave out the layer's own vibrations and the entropy of its arrangements. The products apart have no energy here, so no rise to them is counted.", "°C": [200, 300, 400], "forward": {"rev-vdW-DF2_zero_point_change_to_the_top_eV": -0.04, "rev-vdW-DF2_prefactor_over_the_top_at_300_°C_per_s": "1.1e+12", "log10_rate_constant_per_s": {"rev-vdW-DF2": [8.0, 8.7, 9.2], "r²SCAN+rVV10": [8.9, 9.5, 9.9], "optB88-vdW": [6.6, 7.5, 8.2], "RPBE": [5.7, 6.8, 7.6], "range": [3.2, 2.7, 2.3], "range_without_RPBE": [2.3, 2.0, 1.7]}}, "from_the_gas": {"about": "Of an ideal gas that is trapped at every collision, and then either leaves or takes this step, on 15 sites a nm². It assumes a free way to where the path begins, which may be a ready hole in the layer, so the real chance may be orders of magnitude lower.", "collisions_per_site_and_s_at_10_Pa": [6200.0, 5600.0, 5200.0], "log10_chance_per_collision_if_the_way_in_is_free": {"rev-vdW-DF2": [0.0, -0.5, -1.4], "r²SCAN+rVV10": [0.0, 0.0, 0.0], "optB88-vdW": [-0.9, -2.0, -2.8], "RPBE": [-24.2, -21.3, -19.2], "range": [24.2, 21.3, 19.2], "range_without_RPBE": [0.9, 2.0, 2.8]}}}, "in_rev-vdW-DF2": {"apart": {"Co(CO)4*": "Co to 1 Co and 1 Si; C to 1 Co and 1 Si; O to 1 Si"}, "along_the_path": {"before": {"eV_against_the_top_on_the_structures_mesh": 0.0, "parting_Co1–C6_Å": 2.08, "bonded": "Co to 1 Co and 2 Si; C to 1 Co and 1 Si (×2); O to 1 Si"}, "top": {"eV_against_the_top_on_the_structures_mesh": 0.0, "parting_Co1–C6_Å": 2.23, "bonded": "Co to 1 Co and 2 Si; C to 1 Co and 1 Si (×2); O to 1 Si"}, "after": {"eV_against_the_top_on_the_structures_mesh": -0.06, "parting_Co1–C6_Å": 2.84, "bonded": "Co to 1 Co and 1 Si; C to 1 Co and 1 Si (×2); O to 1 Si"}}, "at_the_top": {"bonds_to_the_slab_Å": {"Co1–Si(s)": [2.48, 2.66], "Co1–Co(s)": [2.55], "C2–Co(s)": [1.87], "C2–Si(s)": [2.16], "O3–Si(s)": [1.84], "C6–Co(s)": [1.97], "C6–Si(s)": [2.02]}, "own_bonds_Å": {"Co1–C2": 1.77, "C2–O3": 1.27, "Co1–C4": 1.75, "C4–O5": 1.15, "Co1–C6": 2.23, "C6–O7": 1.21, "Co1–C8": 1.79, "C8–O9": 1.16}, "bader_charge_e": -1.68, "bader_charges_e": {"Co1": 0.49, "C2": 0.35, "O3": -1.29, "C4": 0.98, "O5": -1.11, "C6": 0.3, "O7": -1.09, "C8": 0.83, "O9": -1.13}, "work_function_eV": {"the_layer_alone": 4.39, "with_it": 4.72}, "wavenumbers_cm-1": "61i 61 76 78 104 119 141 161 175 189 266 324 348 370 393 405 425 447 486 510 537 553 679 1423 1621 1928 2010", "to_the_nearest_spectators_Å": ["O3–I(l) 3.04", "O3–I(l) 3.10", "O7–I(l) 3.44"], "structure_Å": "Co1 0.00 0.00 1.83; C2 1.39 -0.98 1.33; O3 2.45 -1.53 1.75; C4 0.72 0.31 3.40; O5 1.16 0.43 4.45; C6 -0.55 2.10 1.33; O7 -0.68 2.69 2.38; C8 -1.57 -0.54 2.49; O9 -2.43 -0.96 3.15; Co(s) 0.90 -0.69 -0.45; Si(s) -1.09 -1.64 0.03; Si(s) 0.89 1.49 0.06; Si(s) 2.86 -1.79 -0.03; Co(s) -0.98 2.58 -0.53; I(l) 3.50 -4.37 2.02; I(l) 5.49 -1.01 2.05; I(l) -4.07 2.23 2.07"}}, "notes": ["On the clean face's lowest proposed path DFT found no saddle, as it only falls towards the products, so there is no top to compare.", "In RPBE the reactant lies above the free molecule at this structure, so barriers and rates from that state mean little there."], "run_times": ["a search for a fragment's layers with the learned potential PET-MAD (119 atoms): 2,226 s on 16 vCPUs (AMD EPYC).", "anneals by molecular dynamics, and relaxations with a learned potential, and not DFT (114 atoms): 143 s on one shared H100.", "relaxations with a learned potential, and not DFT (114 atoms): 2 s on one shared H100.", "rev-vdW-DF2 relaxation of a slab in our DFT code, 5 runs (114 atoms): 80 to 140 s each on 16 vCPUs (AMD EPYC, Intel Xeon).", "rev-vdW-DF2 single point on a slab in our DFT code, with a search for lower electronic states, 3 runs (114 to 123 atoms): 24 to 485 s each on 16 vCPUs (AMD EPYC, Intel Xeon).", "a search for a fragment's poses with the learned potential PET-MAD (117 atoms): 2,709 s on 16 vCPUs (AMD EPYC).", "a search for a step's saddles with the learned potential PET-MAD, 2 runs (117 to 123 atoms): 1,729 to 2,951 s each on 16 vCPUs (AMD EPYC).", "a search for a fragment's poses among spectators with the learned potential PET-MAD (123 atoms): 997 s on 16 vCPUs (Intel Xeon).", "rev-vdW-DF2 search for a saddle and its ends in our DFT code, with the learned potential PET-MAD choosing the steps (123 atoms): 6,774 s on 16 vCPUs (Intel Xeon).", "r²SCAN+rVV10 single point on a slab in our DFT code, with a search for lower electronic states, 2 runs (114 to 123 atoms): 231 to 363 s each on 16 vCPUs (AMD EPYC, Intel Xeon).", "optB88-vdW single point on a slab in our DFT code, with a search for lower electronic states, 2 runs (114 to 123 atoms): 61 to 132 s each on 16 vCPUs (AMD EPYC, Intel Xeon).", "RPBE single point on a slab in our DFT code, with a search for lower electronic states, 2 runs (114 to 123 atoms): 46 to 76 s each on 16 vCPUs (AMD EPYC).", "rev-vdW-DF2 force constants of an adsorbate by finite differences in our DFT code, 2 runs (123 atoms): 878 to 1,757 s each on 16 vCPUs (Intel Xeon)."]}